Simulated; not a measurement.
{"property": "capture of carriers at a defect's level", "host": "Hf₀.₅Zr₀.₅O₂ in hafnia's polar orthorhombic form, with Hf and Zr in alternate (001) planes", "formula": "HfZrO4", "space_group": "Pc", "defect": "Ga on a site of Hf next to a vacancy of O", "symbol": "Ga_Hf–v_O", "level": "(-1/-2)", "lies_on": "site 2 of O's 4 kinds (2 Hf and 1 Zr at a mean 2.11 Å in the crystal)", "series": ["Capture at the levels of Ga_Hf–v_O in Hf₀.₅Zr₀.₅O₂ in hafnia's polar orthorhombic form, with Hf and Zr in alternate (001) planes", "Capture at the (-1/-2) level of Ga_Hf in Hf₀.₅Zr₀.₅O₂ in hafnia's polar orthorhombic form, with Hf and Zr in alternate (001) planes, alone and with a neighbouring defect", "Capture at the (-1/-2) level of v_O in Hf₀.₅Zr₀.₅O₂ in hafnia's polar orthorhombic form, with Hf and Zr in alternate (001) planes, alone and with a neighbouring defect"], "method": "Every value is calculated by DFT, and not measured, in our plane-wave PAW DFT code. Each is under its method's name: the screened hybrid HSE06; DD-r²SCAN, which is r²SCAN with a share of 1/ε∞ = 0.205 of unscreened exact exchange; the middle-range hybrid HISS; or plain r²SCAN, whose gap is too narrow. The cell has 144 sites, on r²SCAN's lattice, with one mean-value k-point and smooth cutoffs centred on 510 eV (HSE06 and HISS) and 540 eV (DD-r²SCAN and r²SCAN). Each charge's start came from a search of many sites, shapes and spins in r²SCAN and HSE06, on an earlier build. HSE06 relaxed those starts. To find two states that a downhill path joins, one charge's structure is then given the other charge and relaxed. Each method relaxed both states at those spins, and followed each along the line through the minima, with closed shells kept unpolarised. Lower electronic states were searched for at both minima's structures, and not at the other points. The points take a looser SCF tolerance than the default, which moved a test's energy by under 0.2 meV. Where the carrier leaves its orbital on the defect, the difference of the two curves is extended as a straight line. Levels have Kumagai and Oba's correction (Phys. Rev. B 89, 195205), and count from that method's own band edges. The ions beyond the cell are added, as a second vibration that a point charge displaces, to the relaxation energies, Huang–Rhys factors, light, barriers and cross-sections. Cross-sections follow Alkauskas, Yan and Van de Walle (Phys. Rev. B 90, 075202), on each method's anharmonic curves. All take HSE06's electron–phonon coupling with the bands within 26 meV of the edge, uncorrected for the cell's charge, and a point charge's Sommerfeld factor at HSE06's harmonic mean mass. That analysis is by our own code. There is no spin–orbit coupling, dispersion term, vibrational entropy or narrowing of the gap by vibrations.", "lab_check": {"result": "This kind missed most of the marks that were set before it was compared with measurements. Only its levels passed. The figures are HSE06's, mostly for Si, Ge and GaN, and no gate oxide or silicon nitride was checked.", "levels": "Passed in HSE06 and DD-r²SCAN, and missed in the other two. 55 of 57 were found, and missed by 0.13 eV on average (10% of the gap), and by up to 0.67. DD-r²SCAN's missed by 0.13, HISS's by 0.18 and r²SCAN's by 0.28. Differences within a host missed by 0.14 eV, which is 90% of their mean size, though those over 0.2 eV had the right sign in 93% of pairs. The only three in oxides (Ga₂O₃ and ZnO) were all about 0.4 eV too shallow (34 to 71% of their depth). HSE06's gaps of GaN and AlN are 8% too narrow, and the other hybrids' 5 to 16% too wide. Oxides' gaps may be further off.", "relaxation_energies": "Missed. 20 were too large by 0.17 eV on average (53% of the measured mean), as an offset and not a factor, and the other hybrids' were larger still. In GaN about 0.07 eV of that comes from how the measured ones are defined. Changes within a host were good to 28%, and those over 0.1 eV had the right sign in 96% of pairs. Ten phonon energies were 37% too low, largely as they leave out the ions beyond the cell.", "light": "Missed. All 16 energies were too low, by 0.45 eV on average (17%; DD-r²SCAN's missed by 12% and HISS's by 11%) and by up to 1.3 in ZnO, though changes over 0.2 eV within a host all had the right sign. Ten widths in GaN were within 11% on average, but their order was unreliable.", "cross_sections": "Missed badly. 30 of 44 got a value. The 16 that release under three times their relaxation energy were off by a median factor of 10, and by up to 10⁵. The other 14 were off by a median factor of about 6,000, and by up to 10¹⁰ or more, nearly all too low, as were all 7 at attractive centres.", "barriers": "Missed. The cross-sections' own had a value for only 11, which missed by 0.02 eV on average, or as much as their size. Of the 16 classical barriers on the curves, 8 were under 0.1 eV, and the rest were 0.12 to 2.3 eV. So a high barrier or a small cross-section here doesn't show that the real capture is slow."}, "known_error": "A random sample, of 69 levels of 25 defects, was repeated in HSE06 in a cell about twice as large, at one k-point. In gaps over 2 eV the levels moved by 0.3% of the gap on average, the relaxation energies by 1.5% of their mean and the barriers by 5% of theirs. In narrower gaps those were 1.3%, 7% and 27%, the last mostly in a few cases. Cross-sections typically moved under twofold, but at worst by over 10⁵ (in Ge). By the later, fuller set of those repeats, about one in nine distances between the minima, and one in seven Huang–Rhys factors, moved by 10% or more. Searching 26 crossings in all coordinates changed their barriers by about 20% of their mean, and lowered 5 by over 0.1 eV. In a small cell, VASP's HSE06 repeated 172 sums of the two relaxation energies to 0.3% of their mean in the wider gaps, and to 0.5% in the narrower. In one more it ended in another electronic state, and was 55% higher. A barrier that rests on an extended curve is rough. Searching 61 defects again, with three times the random moves, found a lower state at 7 of their 183 stable charges (4%).", "definitions": "Q is the mass-weighted distance along the straight line from the higher charge's minimum (x = 0) to the lower's (x = 1). A charge's relaxation energy is its energy at the other's structure above its own minimum. Its phonon energy is from the cell's curvature along Q about that minimum, and its Huang–Rhys factor counts the phonons in its relaxation. A barrier on the curves is the least classical energy at which the two states meet, with the carrier at its band's edge. Tunnelling or a crossing off the line can make a real activation energy far lower, and a repulsive centre's field adds to it. Marcus's is (released − λ)²/4λ, for the mean relaxation energy λ, where the two are within twofold. A capture is inverted if it releases more than the final charge's relaxation energy. Light's energies are vertical ones, between the level and that band's edge. They're given where they lie in the gap and both charges keep the carrier on the defect, and don't show that it glows. A width is at half height, for a Gaussian. It takes one vibration along the line for all those in the cell, and so is narrower than they would give wherever soft and stiff ones both take part. A cross-section is for direct capture by many phonons alone, into one final structure, and is the coefficient over √(3kT/m), with the density-of-states mass. It leaves out capture through excited or hydrogen-like states, other vibrations, Auger capture and light, so a real one can be far larger. The carrier is taken to be in its band, though many oxides trap holes by themselves. A host's atom between the sites, with an empty site beside it, has sometimes just swung aside by about 1 Å, with its bonds whole. A small v is a vacancy.", "notes_with_values_in_HSE06_unless_they_name_another_method": ["In this host HSE06 traps a hole with no defect, about 0.35 eV from its band's edge. So a defect binds one only by as much as its level is deeper than that."], "band_gap_eV": {"HSE06": 5.62, "DD-r²SCAN": 6.33, "HISS": 6.49, "r²SCAN": 4.47}, "level_above_valence_band_eV": {"HSE06": 5.12, "DD-r²SCAN": 5.5, "HISS": 5.84, "r²SCAN": 4.27}, "distance_between_the_minima_u½Å": {"HSE06": 4.4, "DD-r²SCAN": 4.77, "HISS": 5.09, "r²SCAN": 3.61}, "longest_move_of_an_atom_Å": {"HSE06": 0.44, "DD-r²SCAN": 0.48, "HISS": 0.52, "r²SCAN": 0.34}, "part_of_each_relaxation_energy_from_ions_beyond_the_cell_eV": 0.29, "states": [{"charge": -1, "net_spin_μB": 0, "structure_in_HSE06": "One Ga lies 0.77 Å from a 7-fold site of Hf, with 3 O at 1.99 to 2.38 Å. A 3-fold site of O is empty, 1.48 Å from the Ga.", "relaxation_energy_eV": {"HSE06": 0.9, "DD-r²SCAN": 0.94, "HISS": 0.97, "r²SCAN": 0.84}, "phonon_energy_meV": {"HSE06": 21, "DD-r²SCAN": 23, "HISS": 24, "r²SCAN": 21}, "Huang_Rhys_factor": {"HSE06": 32.0, "DD-r²SCAN": 32.0, "HISS": 33.0, "r²SCAN": 29.0}}, {"charge": -2, "net_spin_μB": 1, "structure_in_HSE06": "One Ga lies 0.96 Å from a 7-fold site of Hf, with 2 O at 1.97 to 2.03 Å. A 3-fold site of O is empty, 1.28 Å from the Ga.", "relaxation_is_a_rough_one_from_an_extended_curve_in": "HSE06 and r²SCAN", "relaxation_energy_eV": {"HSE06": 0.84, "DD-r²SCAN": 0.91, "HISS": 0.95, "r²SCAN": 0.71}, "phonon_energy_meV": {"HSE06": 18, "DD-r²SCAN": 18, "HISS": 19, "r²SCAN": 19}, "Huang_Rhys_factor": {"HSE06": 35.0, "DD-r²SCAN": 37.0, "HISS": 39.0, "r²SCAN": 26.0}}], "electron_capture": {"reaction": "Ga_Hf–v_O(-1) + e⁻ → Ga_Hf–v_O(-2)", "centre": "repulsive", "energy_released_eV": {"HSE06": 0.5, "DD-r²SCAN": 0.83, "HISS": 0.66, "r²SCAN": 0.2}, "barrier_rests_on_an_extended_curve_in": "HSE06", "barrier_on_the_curves_eV": {"HSE06": 0.04, "DD-r²SCAN": 0.0, "HISS": 0.04}, "Marcus's_barrier_eV": {"HSE06": 0.04, "DD-r²SCAN": 0.0, "HISS": 0.02, "r²SCAN": 0.11}, "absorbed_light_that_frees_the_carrier_eV": {"HSE06": 1.4, "DD-r²SCAN": 1.76, "HISS": 1.63, "r²SCAN": 1.03}, "direct_multiphonon_cross_section_at_300_K_cm²": {"HSE06": 7.5e-17, "DD-r²SCAN": 4e-16, "HISS": 1.6e-16, "r²SCAN": 3.3e-18}, "its_range_among_the_hybrids_in_decades": 0.7, "in_HSE06": {"coupling_eV_per_u½Å": 0.019, "coupling_taken_at": "Ga_Hf–v_O(-2)", "Sommerfeld_factor_at_300_K": 0.015, "coefficient_at_300_K_cm³_per_s": 6.5e-10, "cross_section_cm²": {"150 K": 1.7e-17, "450 K": 1.5e-16}, "its_activation_energy_near_300_K_eV": 0.05}}, "hole_capture": {"reaction": "Ga_Hf–v_O(-2) + h⁺ → Ga_Hf–v_O(-1)", "centre": "attractive", "energy_released_eV": {"HSE06": 5.12, "DD-r²SCAN": 5.5, "HISS": 5.84, "r²SCAN": 4.27}, "barrier_on_the_curves_eV": {"HSE06": "over 2.5", "DD-r²SCAN": "over 2.5", "HISS": "over 2.5", "r²SCAN": "over 2.5"}, "Marcus's_barrier_eV": {"HSE06": "over 2.5", "DD-r²SCAN": "over 2.5", "HISS": "over 2.5", "r²SCAN": "over 2.5"}, "emitted_light_eV": {"HSE06": 4.22, "DD-r²SCAN": 4.57, "HISS": 4.87, "r²SCAN": 3.44}, "its_width_at_0_K_eV": {"HSE06": 0.42, "DD-r²SCAN": 0.41, "HISS": 0.4, "r²SCAN": 0.43}, "doubts_on_the_cross_section": "In HSE06 the capture releases over three times its relaxation energy, where one vibration gives far too little, and other routes usually take over. An attractive centre often captures much faster through its hydrogen-like states.", "direct_multiphonon_cross_section_at_300_K_cm²": {"HSE06": "under 1e-24", "DD-r²SCAN": "under 1e-24", "HISS": "under 1e-24", "r²SCAN": "under 1e-24"}, "in_HSE06": {"coupling_eV_per_u½Å": 0.0056, "coupling_taken_at": "Ga_Hf–v_O(-2)", "Sommerfeld_factor_at_300_K": 18.0}}, "agreement_between_methods": {"the_level_lies": {"in the gap's upper half": "HSE06, DD-r²SCAN, HISS and r²SCAN"}, "the_lower_barrier_on_the_curves_is": {"the electron's": "HSE06, DD-r²SCAN, HISS and r²SCAN"}, "the_electron's_capture_is": {"not inverted": "HSE06, DD-r²SCAN, HISS and r²SCAN"}, "the_hole's_capture_is": {"inverted": "HSE06, DD-r²SCAN, HISS and r²SCAN"}, "range_of_λ_among_the_hybrids_as_percent_of_its_mean": 10}, "atoms_in_HSE06": {"orbital_that_takes_the_carrier": "By Löwdin's projections at x = 0.5 and one k-point, which can make like atoms differ, it has 29% on Zr2 (mostly d), 26% on Ga1 (mostly p) and 12% on Hf1 (mostly d), and 5% on the half of the atoms that is furthest from the defect.", "bonds_and_near_distances_that_change_most_Å_from_-1_to_-2": ["O2–Ga1 2.090 → 2.676", "O4–Ga1 2.380 → 2.030", "Zr1–Ga1 3.522 → 3.226", "Ga1–Zr2 3.20 → 3.05", "Zr4–O8 2.276 → 2.154", "O9–Hf1 2.240 → 2.331", "Zr3–O2 2.233 → 2.144", "Hf1–Ga1 3.123 → 3.037", "Hf2–O2 2.231 → 2.148"], "shortest_distances_between_a_vacancy's_neighbours_Å": ["Hf–Ga 3.12 → 3.04 (3.77 in the perfect crystal)", "Zr–Ga 3.52 → 3.23 (3.72 in the perfect crystal)", "Zr–Hf 3.65 → 3.63 (3.43 in the perfect crystal)"], "columns": "atom | place at x = 0, in Å from the defect's middle | move to x = 1, in Å | moments at x = 0 and 1, in μB | Bader charges likewise", "nearest_atoms": ["Ga1 | 0.24 -0.53 0.45 | 0.24 0.33 -0.16 | 0.00 0.21 | 0.87 0.62", "O1 | 1.15 -0.13 2.17 | 0.01 -0.04 -0.03 | 0.00 0.02 | -1.35 -1.36", "O2 | -0.76 -2.06 1.47 | -0.10 -0.09 0.08 | 0.00 0.01 | -1.36 -1.34", "Hf1 | -2.08 1.56 0.33 | 0.08 -0.02 0.04 | 0.00 0.12 | 2.69 2.61", "Zr1 | 0.38 1.57 -2.37 | -0.01 0.00 -0.02 | 0.00 0.02 | 2.68 2.66", "O3 | -0.94 2.70 -0.99 | 0.02 0.03 -0.01 | 0.00 0.01 | -1.42 -1.42", "O4 | 2.37 -0.08 -0.52 | -0.01 0.00 0.05 | 0.00 0.01 | -1.35 -1.37", "O5 | -1.49 0.57 2.12 | -0.06 0.02 0.06 | 0.00 0.02 | -1.38 -1.38", "O6 | -2.82 -0.14 -0.46 | 0.00 0.00 0.02 | 0.00 0.01 | -1.39 -1.40", "O7 | -1.07 -2.29 -1.13 | -0.02 -0.03 0.00 | 0.00 0.01 | -1.35 -1.34", "O8 | -0.75 2.91 1.53 | -0.07 0.14 0.03 | 0.00 0.04 | -1.40 -1.42", "Zr2 | 0.30 1.57 2.85 | -0.03 0.00 -0.09 | 0.00 0.28 | 2.72 2.52", "Zr3 | -2.32 -1.17 2.79 | 0.00 -0.03 0.00 | 0.00 0.01 | 2.73 2.72", "Hf2 | -1.97 -3.48 0.25 | 0.00 0.01 0.03 | 0.00 0.01 | 2.77 2.77", "O9 | -3.60 2.54 -0.98 | 0.01 0.01 -0.01 | 0.00 0.00 | -1.39 -1.39", "Zr4 | -2.33 3.93 2.81 | -0.01 0.00 0.00 | 0.00 0.01 | 2.74 2.73"]}, "curves_in_HSE06": {"columns": "x | Q in u½Å | the cell's energy in eV above its own minimum, of Ga_Hf–v_O(-1) | of Ga_Hf–v_O(-2). Brackets mark a point that the curve leaves out, as one charge's electrons are changing their state there or before it, and a dash one that wasn't obtained.", "points": ["-0.95 | -4.19 | 2.696 | –", "-0.79 | -3.46 | 1.481 | –", "-0.59 | -2.59 | 0.650 | –", "-0.42 | -1.87 | 0.282 | (0.895)", "0.00 | 0.00 | 0.000 | (0.537)", "0.25 | 1.10 | 0.053 | 0.322", "0.50 | 2.20 | 0.182 | 0.154", "0.75 | 3.30 | 0.367 | 0.042", "1.00 | 4.40 | 0.611 | 0.000", "1.47 | 6.45 | 1.294 | 0.194", "1.80 | 7.91 | 2.052 | 0.640", "2.13 | 9.36 | 3.129 | 1.432", "2.45 | 10.80 | 4.579 | 2.622"]}, "host_crystal": {"primitive_cell_Å": ["0.0000 5.0511 0.0000", "-0.0077 0.0000 5.0781", "5.2654 0.0000 -0.0080"], "supercell_matrix": [[-2, 1, -1], [1, -2, -1], [-1, -2, 1]], "nearest_image_Å": 12.5, "means_over_directions_in_r²SCAN": {"optical_permittivity": 4.88, "static_permittivity": 23.6, "mean_longitudinal_optical_phonon_meV": 83}, "masses_of_one_band_and_valley_in_HSE06": {"electron": {"density_of_states": 1.8, "harmonic_mean": 1.8}, "hole": {"density_of_states": 2.5, "harmonic_mean": 1.7}}}, "run_times": ["HSE06 relaxation and search for lower electronic states in our DFT code, 3 runs (143 atoms): 27 to 45 s each on one H100.", "HSE06 in our DFT code: both charges' relaxations, the points of both curves, and the searches for lower electronic states (143 atoms): 259 s on one H100.", "HSE06 relaxation of the perfect supercell, and band edges in the primitive cell, in our DFT code (144 atoms): 24 s on one H200.", "HSE06 electron–phonon couplings with the band edges in our DFT code (143 atoms): 146 s on one H100.", "DD-r²SCAN in our DFT code: both charges' relaxations, the points of both curves, and the searches for lower electronic states (143 atoms): 248 s on one H100.", "DD-r²SCAN relaxation of the perfect supercell, and band edges in the primitive cell, in our DFT code (144 atoms): 24 s on one H200.", "HISS in our DFT code: both charges' relaxations, the points of both curves, and the searches for lower electronic states (143 atoms): 255 s on one H100.", "HISS relaxation of the perfect supercell, and band edges in the primitive cell, in our DFT code (144 atoms): 34 s on one H200.", "r²SCAN in our DFT code: both charges' relaxations, the points of both curves, and the searches for lower electronic states (143 atoms): 1,037 s on 32 vCPUs (AMD EPYC 9755).", "r²SCAN relaxation of the perfect supercell, and band edges in the primitive cell, in our DFT code (144 atoms): 17 s on 32 vCPUs (AMD EPYC)."]}